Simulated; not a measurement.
{"formula": "Pu4MoO10", "space_group": "R-3m", "property": "relaxed structure and formation energy", "method": {"name": "r²SCAN", "program": "dft", "known_error": "On compounds of Pa to Cm in our tests, with or without rVV10, it missed over 50 measured formation enthalpies by 0.07 to 0.08 eV per atom and 147 volumes by 2.2% on average."}, "notes": ["A learned potential took the relaxation's first steps, and DFT finished it. No distortion of lower symmetry was looked for, except any that an order of spins or orbitals brings, so the crystal may be unstable against one.", "The hull is built from a list of measured and predicted phases of these elements, in the same method. Most of those were relaxed by a learned potential and then loosely by DFT, which in a few left the potential's cell as it was.", "In our tests the cohesive energies of 22 transition metals missed by 0.4 eV per atom on average, and a compound carries its elements' errors in proportion.", "In our tests the cohesive energies of Th to Cm missed by up to 1 eV per atom.", "The density takes Pu's mass number as 244.", "A label such as Pu1 counts that element's sites, in the structure's order.", "Our list of phases has no other structure of this formula, so none was compared.", "A partly filled 5f shell has several states in r²SCAN, and a calculation can end in one that is up to 0.1 eV per atom above the lowest, with another gap and another ranking of the magnetic orders.", "The moments on plutonium are the spins alone, without the orbital moment, which opposes the spin and is usually as large or larger. The real moments on plutonium, and their order, may be quite different, or they may vanish.", "Plutonium has no stable isotope, so this crystal is radioactive.", "Its gap is called direct or indirect in the zone of the magnetic cell, which is twice as large as the crystal's primitive cell and folds its bands. r²SCAN puts the filled 5f levels of plutonium too high and the empty ones too low, so the real gap may be much wider than r²SCAN's, as it was by 1.5 to 2 eV in our tests of three dioxides.", "r²SCAN can choose the wrong magnetic order, or give one to a crystal that really has none."], "values": {"formation_energy_eV_per_atom": -3.219, "energy_above_hull_meV_per_atom": 68, "cohesive_energy_eV_per_atom": 6.35, "band_gap_eV": 0.55, "gap_is_direct": true, "least_direct_gap_eV": 0.55, "density_g_per_cm3": 10.92, "volume_Å3_per_atom": 12.49, "magnetic_order": "antiferromagnetic", "kind_of_order_is_decided_in_this_method": true, "net_moment_μB_per_formula_unit": 0.0, "dimensions_of_bonding": 3, "is_polar": false, "nearest_neighbours_Å": {"Mo–O": 2.06, "Pu–O": 2.31}, "neighbours": {"Pu1 and Pu2": "8 O at 2.31 to 2.42 Å [PuO₈ cube]", "Mo": "8 O (2 at 2.06 and 6 at 2.24 Å) [MoO₈ cube]", "O1": "1 Mo at 2.06 Å and 3 Pu at 2.32 Å", "O2, O3 and O5": "4 Pu at 2.31 to 2.42 Å", "O4": "3 Mo at 2.24 Å and 1 Pu at 2.34 Å"}, "shortest_distances_of_other_pairs_Å": {"Pu–Mo": 3.61, "Pu–Pu": 3.76, "Mo–Mo": 3.76}, "lowest_mixture_of_other_formulas": [{"formula": "PuO2", "space_group": "Fm-3m", "share_of_atoms": 0.8, "formation_energy_eV_per_atom": -3.581, "structure_is_from": "the Materials Project"}, {"formula": "MoO2", "space_group": "P2_1/c", "share_of_atoms": 0.2, "formation_energy_eV_per_atom": -2.11, "structure_is_from": "the Materials Project"}], "energy_above_that_mixture_meV_per_atom": 68}, "structure": {"cell": {"a": 3.756, "c": 46.005}, "sites": [["Pu", "6c", 0, 0, 0.2015], ["Pu", "6c", 0, 0, 0.3962], ["Mo", "3a", 0, 0, 0], ["O", "6c", 0, 0, 0.0447], ["O", "6c", 0, 0, 0.1489], ["O", "6c", 0, 0, 0.2532], ["O", "6c", 0, 0, 0.3454], ["O", "6c", 0, 0, 0.448]], "relaxed_in": "r²SCAN", "before_relaxation": {"source": "a calculated one from the Alexandria database", "space_group": "R-3m", "cell": {"a": 3.749, "c": 46.314}, "sites": [["Pu", "6c", 0, 0, 0.2009], ["Pu", "6c", 0, 0, 0.3976], ["Mo", "3a", 0, 0, 0], ["O", "6c", 0, 0, 0.0462], ["O", "6c", 0, 0, 0.1497], ["O", "6c", 0, 0, 0.2521], ["O", "6c", 0, 0, 0.3467], ["O", "6c", 0, 0, 0.4484]]}}, "notes_on_the_results": {"notes": ["Through its 8 O, Pu1 shares edges with 12 Pu. Through its 8 O, Pu2 shares edges with 9 Pu and 3 Mo. Through its 8 O, Mo shares edges with 6 Pu and 6 Mo.", "The formation energy is relative to distorted δ-Pu (not its usual form, antiferromagnetic in r²SCAN, unlike the real metal), bcc Mo and O₂ molecules.", "In its magnetic order, a distortion strains the crystal by up to 0.2% and shifts atoms by up to 0.03 Å, which is averaged out in the structure that is given. Before that averaging, Pu2 has 8 O at 2.30 to 2.38 Å.", "Its bands and formation energy have no values with spin–orbit coupling, since the run with it ended with other moments than the run without, which may or may not be the coupling's doing. In r²SCAN their gaps are none with it and 0.55 eV without it, on their own k-mesh."]}, "run_times": {"relaxation_and_ground_state": ["The learned potential PET-OMat, first guess at the structure, which DFT may not use (15 atoms): 14 s on 4 vCPUs (AMD EPYC).", "r²SCAN single point, 12 runs (15 atoms, spin-polarised): from 54 s (64 k-points) to 3.0 min (169 k-points, light settings) on 4 vCPUs (Intel Xeon), summing to 22 min.", "r²SCAN single point, 20 runs (spin-polarised): from 59 s (30 atoms, 100 k-points, light settings) to 14 min (30 atoms, 98 k-points, light settings) on 16 vCPUs, summing to 81 min.", "r²SCAN relaxation, 5 runs (spin-polarised): from 2.0 min (15 atoms, 200 k-points, 6 steps) to 18 min (30 atoms, 100 k-points, 8 steps) on 16 vCPUs (Intel Xeon), summing to 38 min.", "r²SCAN relaxation (30 atoms, 100 k-points, spin-polarised, 12 steps): 59 min on 32 vCPUs (Intel Xeon).", "r²SCAN relaxation, with its SCF unconverged (30 atoms, 100 k-points, spin-polarised): 5.0 min on 16 vCPUs (AMD EPYC).", "r²SCAN single point with band energies, 4 runs (30 atoms, spin-polarised): from 72 s (32 k-points, bands at 14 k-points) to 2.5 min (100 k-points, bands at 41 k-points) on 16 vCPUs (Intel Xeon), summing to 7.8 min.", "r²SCAN+SOC single point with band energies (30 atoms, 32 k-points, bands at 14 k-points): 25 min on 16 vCPUs (Intel Xeon).", "Together these used 75 vCPU-hours."]}}